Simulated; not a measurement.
{"formula": "BaBi2O6", "space_group": "Fddd", "property": "spin–orbit splittings at the band edges", "method": {"name": "r²SCAN with spin–orbit coupling", "program": "dft", "known_error": "In our tests on 11 semiconductors with no atom heavier than tellurium, r²SCAN's split-off energies were typically 5% under the measured ones (in Carrier and Wei, arXiv:cond-mat/0403409), while its gaps are usually too narrow, and its spin splittings have had only one test against measurement (Sakano et al., arXiv:1205.3005)."}, "notes": ["The bands, and so the gap, were made self-consistent with spin–orbit coupling, with no atom moved.", "The crystal has an inversion, which with time reversal keeps every level twofold, so no band's spins are split.", "The remaining notes are on the crystal's structure and ground state.", "The gap in r²SCAN is typically 20 to 30% too narrow, by our tests."], "structure": {"origin_choice": 2, "cell": {"a": 7.96, "b": 8.138, "c": 19.291}, "sites": [["Ba", "8a", 0.125, 0.125, 0.125], ["Bi", "16g", 0.125, 0.125, 0.5403], ["O", "16e", 0.4572, 0.125, 0.125], ["O", "32h", 0.087, 0.3695, 0.027]], "relaxed_in": "r²SCAN", "starting_structure": "a guess, made by putting other elements into another crystal's structure, and relaxing or resizing it with learned potentials"}, "values": {"r²SCAN_gap_without_the_coupling_eV": 1.61, "r²SCAN_gap_with_the_coupling_eV": 1.64, "valence_top_at": "Γ", "conduction_bottom_at": "Γ", "valence_spin_splitting_meV": 0, "valence_spin_splitting_coefficient_α_eV_Å": 0, "conduction_spin_splitting_meV": 0, "conduction_spin_splitting_coefficient_α_eV_Å": 0}, "measured": ["Measured on Ba(BiO3)2 (P-31m): band gap 2.6 eV (powder, 295 K, diffuse reflectance).", "Measured on BaBi2O6 (P-31m): optical gap 2.6 eV (diffuse reflectance)."], "ground_state": {"method": "r²SCAN", "program": "dft", "energy_above_hull_meV_per_atom": 24, "magnetic_order": "none"}, "notes_on_the_results": {"notes": ["Without the coupling, neither edge is a threefold level that lies clear of the other bands, so no split-off energy is given.", "The remaining notes are on the crystal's structure and ground state.", "The crystal lies 24 meV per atom above another structure of this formula, one built by analogy with a form of SrBi₂O₆, in space group P-31m."]}, "run_times": {"this_property": ["r²SCAN+SOC single point with band energies (18 atoms, 32 k-points, with a search for the band edges over many further k-points): 27 s on 16 vCPUs (AMD EPYC)."]}}